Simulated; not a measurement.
{"formula": "V5WRu2", "space_group": "I4/mmm", "property": "Mössbauer parameters", "of": {"nucleus": "99Ru"}, "method": {"name": "r²SCAN", "program": "dft", "known_error": "In our tests its isomer shifts missed 11 measured ones by 0.06 mm/s on average, of a range of 1.9."}, "notes": ["The parameters are for atoms at rest. Velocities are for the γ ray of 89.4 keV. The coupling is eQVzz, for the excited level's tabulated quadrupole moment Q of +231 mb (Stone, IAEA, INDC(NDS)-0833, 2021).", "The isomer shift is against Ru metal, from the density at the nucleus by a straight line that is fitted to the measured shifts of 11 sites. Four of those are complex ions, which we calculated in salts of our own choice. We haven't compared this nucleus's calculated couplings with measured ones.", "Spin–orbit coupling is left out, which can move the gradients at and beside W. In our tests it moved some heavy elements' by next to nothing, and Bi's in Bi₂Se₃ by over half."], "structure": {"cell": {"a": 4.233, "c": 12.091}, "sites": [["V", "2a", 0, 0, 0], ["V", "8g", 0, 0.5, 0.1246], ["W", "2b", 0, 0, 0.5], ["Ru", "4e", 0, 0, 0.2491]], "relaxed_in": "r²SCAN", "starting_structure": "a calculated one from the Alexandria database"}, "values": {"sites": {"Ru": {"isomer_shift_mm_per_s": 0.1, "quadrupole_coupling_mm_per_s": -0.31, "Vzz_1e21_V_per_m2": -4.03, "asymmetry": 0, "Vzz_axis": "along c"}}}, "ground_state": {"method": "r²SCAN", "program": "dft", "energy_above_hull_meV_per_atom": 17, "magnetic_order": "none"}, "notes_on_the_results": {"notes": ["By Löwdin's projections, Ru's d orbitals hold 7.34 electrons, and dxy + dx²−y² − (dxz + dyz)/2 − dz² is +0.01, with z along the axis of Vzz. These counts move charge from anions to cations, so they compare only between sites with like neighbours, and to about 0.03 electron. A positive imbalance makes Vzz more positive, but uneven p orbitals, which aren't counted, often outweigh it."]}, "run_times": {"this_property": ["r²SCAN single point with electric field gradients (8 atoms, 4,000 k-points): 17 s on 16 vCPUs (AMD EPYC).", "r²SCAN single point with electric field gradients (8 atoms, 1,728 k-points): 25 s on 4 vCPUs (AMD EPYC).", "r²SCAN single point (8 atoms, 800 k-points): 18 s on 4 vCPUs (AMD EPYC).", "Together these used 7.4 vCPU-minutes."]}}